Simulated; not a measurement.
{"formula": "SrWO4", "space_group": "P4/nbm", "property": "Seebeck coefficient against doping and temperature", "of": {"carriers": "holes"}, "method": {"name": "Boltzmann equation at a constant relaxation time, on r²SCAN's bands with spin–orbit coupling", "program": "The DFT code and BoltzTraP2 26.3.1", "known_error": "In our only tests with gaps over 1 eV in r²SCAN, on three oxides and TiCoSb, whose gaps reach 2.2 eV, it fell short of all 14 measured coefficients, typically by a third."}, "notes": ["BoltzTraP2 interpolated the bands from 132 k-points that symmetry leaves distinct, and misses further points near the edges by about 1 meV.", "Each mass is that of one parabolic band with as many holes and the same conductivity or Seebeck coefficient.", "The values without an axis are for grains of all orientations side by side.", "While one sign of carrier conducts, the coefficient depends on how the relaxation time changes with energy, and not on its length. The second set of values has scattering in proportion to the density of states, which in doped crystals missed measurements by more, nearly always falling short, and sometimes had the wrong sign.", "Doping only moves the Fermi level in the static crystal's bands, which is crude at 10²¹ per cm³. Phonon drag and polarons are left out, and whether the crystal can be so doped or so heated isn't calculated.", "The remaining notes are on the crystal's structure and ground state.", "In a wide-gap oxide of Ti, V, Nb, Ta, Mo or W, the gap in r²SCAN is typically 0 to 15% below the measured edge of absorption, by our tests."], "caution": "Some of these results are doubtful; see the notes after them.", "values": {"net_doping_per_cm3": [1e+18, 1e+19, 1e+20, 1e+21], "seebeck_coefficient_microvolt_per_K": {"300 K": [801, 603, 406, 213], "600 K": [856, 658, 460, 260], "900 K": [876, 678, 479, 279]}, "seebeck_coefficient_with_scattering_by_density_of_states_microvolt_per_K": {"300 K": [726, 528, 336, 177], "600 K": [843, 644, 447, 255], "900 K": [882, 684, 486, 289]}, "seebeck_coefficient_by_axis_microvolt_per_K": {"a": {"300 K": [803, 605, 408, 215], "600 K": [858, 660, 461, 262], "900 K": [876, 678, 480, 279]}, "c": {"300 K": [785, 587, 389, 192], "600 K": [838, 639, 441, 242], "900 K": [873, 675, 476, 278]}}, "conductivity_over_relaxation_time_1e18_per_ohm_m_s": {"300 K": [0.0069, 0.069, 0.69, 6.9], "600 K": [0.0065, 0.065, 0.65, 6.4], "900 K": [0.0059, 0.059, 0.59, 5.8]}, "conductivity_over_relaxation_time_by_axis_1e18_per_ohm_m_s": {"a": {"300 K": [0.0093, 0.093, 0.93, 9.4], "600 K": [0.0089, 0.089, 0.89, 8.8], "900 K": [0.0081, 0.081, 0.81, 8.0]}, "c": {"300 K": [0.0021, 0.021, 0.21, 2.0], "600 K": [0.0017, 0.017, 0.17, 1.6], "900 K": [0.0014, 0.014, 0.14, 1.4]}}, "fermi_level_below_the_valence_band_top_eV": {"300 K": [-0.16, -0.1, -0.04, 0.02], "600 K": [-0.39, -0.27, -0.15, -0.03], "900 K": [-0.63, -0.45, -0.27, -0.09]}, "conductivity_mass_in_electron_masses": {"300 K": [4.1, 4.1, 4.1, 4.1], "600 K": [4.4, 4.4, 4.4, 4.4], "900 K": [4.8, 4.8, 4.8, 4.9]}, "seebeck_mass_in_electron_masses": {"300 K": [11, 11, 11, 11], "600 K": [8.3, 8.3, 8.3, 8.0], "900 K": [6.5, 6.5, 6.4, 6.2]}, "highest_power_factor_over_relaxation_time_1e10_W_per_m_K2_s": {"300 K": 31, "600 K": 43, "900 K": 45}, "doping_at_that_power_factor_per_cm3": {"300 K": 1e+21, "600 K": 1e+21, "900 K": 1e+21}, "seebeck_coefficient_at_that_power_factor_microvolt_per_K": {"300 K": 213, "600 K": 260, "900 K": 279}, "gap_of_these_bands_eV": 4.26}, "structure": {"origin_choice": 2, "cell": {"a": 5.864, "c": 5.079}, "sites": [["Sr", "2a", 0.25, 0.25, 0], ["W", "2d", 0.75, 0.25, 0.5], ["O", "8m", 0.0825, 0.9175, 0.2777]], "relaxed_in": "r²SCAN", "starting_structure": "a guess, made by putting other elements into another crystal's structure, and relaxing or resizing it with learned potentials"}, "ground_state": {"method": "r²SCAN", "program": "dft", "energy_above_hull_meV_per_atom": 46, "magnetic_order": "none"}, "notes_on_the_results": {"notes": ["The bands have a gap of 4.26 eV, against a gap of 4.29 eV without spin–orbit coupling.", "Within 0.3 eV of their top, the valence bands have maxima at Γ (one valley), at Γ (one valley, 0.03 eV lower) and at M (one valley, 0.06 eV lower). Valleys with a barrier of under 15 meV between them count as one.", "The highest power factor is sought among the dopings of 10¹⁷ to 10²¹ per cm³ that give the coefficient the carriers' own sign, and leave the Fermi level within 0.5 eV of the gap. At 300, 600 and 900 K it is still rising at one of those limits.", "The remaining notes are on the crystal's structure and ground state.", "The crystal's relaxation began in space group P2/c with 12 atoms in the primitive cell, and ended within 0.03 Å of the higher symmetry of space group P4/nbm.", "The crystal lies 46 meV per atom above another structure of this formula, one from the Materials Project in space group I4_1/a."]}, "run_times": {"this_property": ["r²SCAN+SOC single point with band energies, 2 runs (12 atoms, 48 k-points): 7 s (bands at 36 k-points) and 13 s (bands at 120 k-points) on 16 vCPUs (AMD EPYC).", "BoltzTraP2, band interpolation and Boltzmann transport (12 atoms, 11 bands, 132 irreducible k-points): 7 s on 4 vCPUs (AMD EPYC).", "BoltzTraP2, band interpolation and search for valleys (12 atoms, 11 bands, 132 irreducible k-points): 2 s on 4 vCPUs (AMD EPYC).", "Together these used 5.9 vCPU-minutes."]}}